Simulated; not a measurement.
{"formula": "Ra2CdO2Cl2", "space_group": "C2/m", "property": "orbital make-up of the electronic states", "method": {"name": "r²SCAN+rVV10, with Löwdin's projections of the states", "program": "our DFT code", "known_error": "In our tests on 61 crystals, our DFT code and VASP agreed within 0.05 eV on a centre and 1 point on a share nine times in ten, but another choice of orbitals often changes a share by 10 to 60% of itself, and typically moves a centre by 0.1 eV, or by 0.3 for an early metal's d and 0.7 for a metal's p."}, "notes": ["Our DFT code projects the states on free atoms' orbitals, made orthogonal by Löwdin's method, and our own script averages over energy, so counts and shares are approximate.", "A shell's centre is the mean energy of the middle 80% of its filled states, over all its element's atoms, and its marks are the means around their 10% and 90% points. Its count includes its share of the bonds, so a formally empty shell has one too.", "What a shell has below the lowest energy that is counted, as in the 2s bands of N, O and F, is left out, so its count can be short.", "In our tests against measurement (in arXiv:1505.05245 and arXiv:2007.11150), r²SCAN put the d states of Zn and Cd 1.6 to 3.2 eV too high.", "Energies are from the valence-band top, and states are counted down to −12 eV, or −17 for Cd 4d. A shell may have gaps between its marks, so its centre is a mean and needn't be a level. Weight in a distant band can pull a mark far out, and the centre too.", "The shares of the highest filled and the lowest empty state are means over any states that are degenerate with them. Those within 0.3 eV can differ, since a flatter band nearby can outweigh that state.", "The empty d shell of Ra is projected on for the shares, and not for the counts.", "The d shell of Ra is wide enough to take in part of the neighbours' states, so its weight in the filled states can be too high.", "The values leave out spin–orbit coupling.", "The remaining notes are on the crystal's structure and ground state.", "Nearly all the compounds of Ra from which the hull is built are copies of like elements' compounds, so a missing competing phase is likelier than usual.", "The gap in r²SCAN+rVV10 is typically 20 to 30% too narrow, by our tests."], "caution": "Some of these results are doubtful; see the notes after them.", "values": {"filled_shells": {"Cd 4d": {"electrons_per_atom": 9.9, "centre_eV": -6.61, "lower_mark_eV": -6.7, "upper_mark_eV": -6.1}, "O 2p": {"electrons_per_atom": 5.4, "centre_eV": -0.72, "lower_mark_eV": -3.8, "upper_mark_eV": -0.1}, "Cl 3p": {"electrons_per_atom": 5.8, "centre_eV": -2.3, "lower_mark_eV": -3.1, "upper_mark_eV": -1.3}}, "shares_within_0.3_eV_of_the_valence_band_top_percent": {"O 2p": 80, "Ra 6d": 7, "Cl 3p": 4, "Cd 4d": 3, "the rest": 6}, "shares_within_0.3_eV_of_the_conduction_band_bottom_percent": {"O 2p": 12, "Cd 4d": 3, "Cl 3p": 2, "Ra 6d": 1, "the rest": 83}, "shares_of_the_highest_filled_state_percent": {"O 2p": 77, "Cl 3p": 6, "Cd 4d": 4, "Ra 6d": 3, "the rest": 9}, "shares_of_the_lowest_empty_state_percent": {"O 2p": 10, "Cd 4d": 3, "the rest": 86}}, "structure": {"cell": {"a": 12.358, "b": 4.261, "c": 7.819, "beta": 120.85}, "sites": [["Ra", "4i", 0.1905, 0, 0.7403], ["Cd", "2a", 0, 0, 0], ["O", "4i", 0.1812, 0, 0.0716], ["Cl", "4i", 0.4394, 0, 0.6684]], "relaxed_in": "r²SCAN+rVV10", "starting_structure": "a guess, made by putting other elements into another crystal's structure, with its cell estimated from like compounds, by learned potentials and a fit to DFT's volumes"}, "ground_state": {"method": "r²SCAN+rVV10", "program": "our DFT code", "energy_above_hull_meV_per_atom": 23, "magnetic_order": "none"}, "notes_on_the_results": {"notes": ["The rest of the states lies in shells that aren't named, such as most elements' outer s, or in no orbital, as between the atoms. At the conduction-band bottom it is so large that the named shells are a poor description. Most metals' empty p shells aren't projected on, so their neighbours' counts and shares take in part of that weight."]}, "run_times": {"this_property": ["Our DFT code, r²SCAN+rVV10 single point with density of states, 2 runs (7 atoms, 7×7×7 k-mesh, 15×15×15 k-mesh for the density of states): 81 to 98 s each on 16 vCPUs (Intel Xeon).", "Of these, the runs added for the analysis of the shells (methods run: r²SCAN+rVV10) used 22 vCPU-minutes.", "Of these, the runs added for the analysis of the band edges (methods run: r²SCAN+rVV10) used 26 vCPU-minutes.", "A calculation may also rest on runs that weren't added for it."]}}